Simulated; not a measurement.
{"formula": "Ba3AsCl3", "space_group": "Pm-3m", "property": "band gap", "method": {"name": "HSE06, without phonons or spin–orbit coupling, but for the values that name the coupling", "program": "dft", "known_error": "In our tests on 150 semiconductors to which it gave 1 to 4 eV, HSE06 missed the measured gap by 0.3 eV on average, and was up to about 1 eV too narrow in ionic ones."}, "values": {"band_gap_eV": 1.61, "gap_type": "direct", "valence_top_at": "Γ", "conduction_bottom_at": "Γ", "least_direct_gap_eV": 1.61, "band_gap_with_spin_orbit_eV": 1.57}, "structure": {"cell": {"a": 6.419}, "sites": [["Ba", "3c", 0, 0.5, 0.5], ["As", "1b", 0.5, 0.5, 0.5], ["Cl", "3d", 0.5, 0, 0]], "relaxed_in": "r²SCAN+rVV10", "starting_structure": "a calculated one from the Open Quantum Materials Database"}, "ground_state": {"method": "r²SCAN+rVV10", "program": "dft", "energy_above_hull_meV_per_atom": 66, "band_gap_eV": 1.17, "magnetic_order": "none"}, "notes_on_the_results": {"notes": ["The gap with spin–orbit coupling is HSE06's, less the 0.04 eV that the coupling takes from the gap in r²SCAN on this structure."]}, "run_times": {"this_property": ["HSE06 single point with band energies (7 atoms, 54 k-points, bands at 1 k-point): 12 s on 16 vCPUs (Intel Xeon).", "r²SCAN single point, 2 runs (7 atoms): 5 s (32 k-points) and 8 s (128 k-points) on 4 vCPUs (Intel Xeon).", "r²SCAN single point with band energies, 2 runs (7 atoms, 32 k-points): 5 s (bands at 2 k-points) and 10 s (bands at 19 k-points) on 4 vCPUs (Intel Xeon).", "r²SCAN+SOC single point with band energies (7 atoms, 32 k-points, with a search for the band edges over many further k-points): 9 s on 16 vCPUs (Intel Xeon).", "Together these used 7.5 vCPU-minutes.", "Of these, the runs added for a study of the band edges with spin–orbit coupling (methods run: r²SCAN, r²SCAN+SOC) used 4.3 vCPU-minutes.", "A calculation may also rest on runs that weren't added for it."]}}